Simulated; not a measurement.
{"formula": "Y2CuGa", "space_group": "P4/mmm", "property": "relaxed structure and formation energy", "method": {"name": "r²SCAN", "program": "dft", "known_error": "On alloys and other crystals with few anions or none in our tests, it missed measured formation enthalpies by 0.05 eV per atom and volumes by 1.5% on average. Its competing phases and elements may have used any of our builds. Put on one zero, their energies agreed within 0.13 meV per atom in nine of ten, but about one magnetic run in fifty ended in another state."}, "notes": ["A learned potential took the relaxation's first steps, and DFT finished it. No distortion of lower symmetry was looked for, except any that an order of spins or orbitals brings, so the crystal may be unstable against one.", "The hull is built from a list of measured and predicted phases of these elements, in the same method. Most of those were relaxed by a learned potential and then loosely by DFT, which in a few left the potential's cell as it was.", "In our tests the cohesive energies of 22 transition metals missed by 0.4 eV per atom on average, and a compound carries its elements' errors in proportion.", "The states at the Fermi level are averaged over about 0.1 eV.", "The formation energy is relative to hcp Y (ferromagnetic in r²SCAN, unlike the real metal; the moments lower that metal by about 40 meV per Y atom), fcc Cu and α-Ga."], "values": {"formation_energy_eV_per_atom": -0.436, "energy_above_hull_meV_per_atom": 67, "cohesive_energy_eV_per_atom": 4.18, "band_gap_eV": 0.0, "states_at_fermi_level_per_eV_per_atom": 0.71, "unenhanced_sommerfeld_coefficient_mJ_per_K2_per_mol_of_atoms": 1.68, "density_g_per_cm3": 5.88, "volume_Å3_per_atom": 21.97, "magnetic_order": "none", "dimensions_of_bonding": 3, "is_polar": false, "nearest_neighbours_Å": {"Y–Cu": 3.06, "Y–Ga": 3.06}, "neighbours": {"Y": "4 Cu at 3.06 Å, 4 Ga at 3.06 Å and 6 Y (4 at 3.52 and 2 at 3.54 Å)", "Cu": "8 Y at 3.06 Å, 4 Ga at 3.52 Å and 2 Cu at 3.54 Å", "Ga": "8 Y at 3.06 Å [cube]"}, "shortest_distances_of_other_pairs_Å": {"Ga–Ga": 3.54}, "lowest_mixture_of_other_formulas": [{"formula": "YCu", "space_group": "Pnma", "share_of_atoms": 0.5, "formation_energy_eV_per_atom": -0.242, "structure_is_from": "the Materials Project"}, {"formula": "YGa", "space_group": "Cmcm", "share_of_atoms": 0.5, "formation_energy_eV_per_atom": -0.764, "structure_is_from": "the Materials Project"}], "energy_above_that_mixture_meV_per_atom": 67}, "structure": {"cell": {"a": 4.983, "c": 3.539}, "sites": [["Y", "2e", 0, 0.5, 0.5], ["Cu", "1a", 0, 0, 0], ["Ga", "1c", 0.5, 0.5, 0]], "relaxed_in": "r²SCAN", "before_relaxation": {"source": "a calculated one from the Alexandria database", "space_group": "P4/mmm", "cell": {"a": 5.009, "c": 3.553}, "sites": [["Y", "2e", 0, 0.5, 0.5], ["Cu", "1a", 0, 0, 0], ["Ga", "1c", 0.5, 0.5, 0]]}}, "notes_on_the_results": {"notes": ["Another structure of this formula, one built by analogy with a form of Pm₂CuGa, in space group Fm-3m, lies 24 meV per atom below the crystal. That structure has a formation energy of −0.460 eV per atom and 22.0 Å³ per atom, and is listed with 4 atoms in its primitive cell. On its own mesh of k-points, that structure's gap is zero in r²SCAN.", "No lower state came from starting with parallel or opposed spins."]}, "run_times": {"relaxation_and_ground_state": ["The learned potential PET-MAD, first guess at the structure, which DFT may not use (4 atoms): 14 s on 4 vCPUs (AMD EPYC).", "r²SCAN single point, 12 runs: from 5 s (4 atoms, 350 k-points, light settings) to 31 s (8 atoms, 180 k-points, spin-polarised, light settings) on 4 vCPUs (Intel Xeon), summing to 2.8 min.", "r²SCAN relaxation (4 atoms, 432 k-points, 4 steps): 15 s on 4 vCPUs (Intel Xeon).", "r²SCAN relaxation (4 atoms, 2,420 k-points, 4 steps): 6 s on 16 vCPUs (AMD EPYC).", "r²SCAN single point with band energies (4 atoms, 504 k-points, bands at 249 k-points): 10 s on 4 vCPUs (Intel Xeon).", "Together these used 15 vCPU-minutes."]}}